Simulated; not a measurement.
{"formula": "Ni4PdN", "space_group": "C2/c", "property": "magnetic ground state among collinear orders", "method": {"name": "r²SCAN", "program": "dft", "known_error": "On metals of V to Ni other than oxides and halides in our tests, it told rightly whether a magnet has a net moment or is an antiferromagnet in 82 of 96, made strong magnets' net moments 14% too large on average, and gave moments to 13 of 22 that have no magnetic order. Its competing phases and elements may have used any of our builds. Put on one zero, their energies agreed within 0.13 meV per atom in nine of ten, but about one magnetic run in fifty ended in another state."}, "structure": {"cell": {"a": 11.427, "b": 4.595, "c": 5.083, "beta": 106.17}, "sites": [["Ni", "8f", 0.0979, 0.0848, 0.9367], ["Ni", "8f", 0.2019, 0.4148, 0.6526], ["Pd", "4e", 0, 0.3969, 0.25], ["N", "4c", 0.25, 0.25, 0]], "relaxed_in": "r²SCAN", "starting_structure": "a calculated one from the Alexandria database"}, "values": {"magnetic_order": "none", "kind_of_order_is_decided_in_this_method": true, "net_moment_μB_per_formula_unit": 0.0}, "ground_state": {"method": "r²SCAN", "program": "dft", "energy_above_hull_meV_per_atom": 60}, "notes_on_the_results": {"notes": ["No lower state came from starting with parallel or opposed spins."]}}